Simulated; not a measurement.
{"formula": "Cs4USe5", "space_group": "I4", "property": "spin–orbit splittings at the band edges", "method": {"name": "r²SCAN with spin–orbit coupling", "program": "dft", "known_error": "In our tests on 11 semiconductors with no atom heavier than tellurium, r²SCAN's split-off energies were typically 5% under the measured ones (in Carrier and Wei, arXiv:cond-mat/0403409), while its gaps are usually too narrow, and its spin splittings have had only one test against measurement (Sakano et al., arXiv:1205.3005)."}, "notes": ["The bands, and so the gap, were made self-consistent with spin–orbit coupling, with no atom moved.", "Coordinates of k are in the reciprocal axes of the conventional cell.", "The remaining notes are on the crystal's structure and ground state.", "With spin–orbit coupling a gap in r²SCAN+rVV10 is usually too narrow, so it needn't be nearer the real one than the gap without."], "caution": "The crystal's structure or ground state is in some doubt; see the notes after the results.", "structure": {"cell": {"a": 10.685, "c": 6.951}, "sites": [["Cs", "8c", 0.0788, 0.3116, 0], ["U", "2a", 0, 0, 0.468], ["Se", "2a", 0, 0, 0.0905], ["Se", "8c", 0.0886, 0.2304, 0.5026]], "relaxed_in": "r²SCAN+rVV10", "starting_structure": "a calculated one from the Open Quantum Materials Database"}, "values": {"r²SCAN_gap_without_the_coupling_eV": 0.87, "r²SCAN_gap_with_the_coupling_eV": 0.65, "valence_top_at": "near k = (0.98, 0, 0.02)", "conduction_bottom_at": "near k = (0.06, 0, 0.48)", "valence_spin_splitting_meV": 1, "valence_spin_splitting_coefficient_α_eV_Å": "under 0.05", "conduction_spin_splitting_meV": 6}, "ground_state": {"method": "r²SCAN+rVV10", "program": "dft", "energy_above_hull_meV_per_atom": 76, "magnetic_order": "none"}, "notes_on_the_results": {"notes": ["Without the coupling, neither edge is a threefold level that lies clear of the other bands, so no split-off energy is given.", "Spins at the valence edge: the band's two branches lie 1.0 meV apart. The edge lies 0.022 Å⁻¹ from the zone-boundary point k = (1, 0, 0), where time reversal makes them meet, and under 1 meV higher than the band there. Near that point they have no splitting that is linear in k, or one with a coefficient under 0.05 eV Å. The fit gives about 0.032, which is too small to be resolved here.", "Spins at the conduction edge: the band's two branches lie 6.3 meV apart. The edge is a valley away from the k-points at which time reversal makes them meet, so it has no linear coefficient.", "The remaining notes are on the crystal's structure and ground state.", "Another structure of this formula, one built by analogy with a form of K₄UO₅, in space group P-1, lies 54 meV per atom below the crystal.", "At its size, the gap in r²SCAN+rVV10 is typically 20 to 40% too narrow, by our tests, and can be under half the real one."]}, "run_times": {"this_property": ["r²SCAN single point, 2 runs (10 atoms): 16 s (32 k-points) and 33 s (96 k-points) on 4 vCPUs (Intel Xeon).", "r²SCAN single point with band energies (10 atoms, 81 k-points, bands at 62 k-points): 27 s on 16 vCPUs (Intel Xeon).", "r²SCAN single point with band energies (10 atoms, 81 k-points, bands at 3 k-points): 25 s on 4 vCPUs (Intel Xeon).", "r²SCAN+SOC single point with band energies (10 atoms, 45 k-points, with a search for the band edges over many further k-points): 94 s on 16 vCPUs (AMD EPYC).", "Together these used 37 vCPU-minutes."]}}